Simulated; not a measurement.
{"formula": "BaSiP2", "space_group": "I-42d", "property": "refractive index and optical absorption", "method": {"name": "r²SCAN+rVV10 by independent particles, moved to HSE06's gap, without excitons, local fields, phonons or spin–orbit coupling", "program": "dft", "known_error": "In our tests on 54 crystals with direct gaps over 1.2 eV, it missed the refractive index measured below the gap by 3% on average, while Abbe numbers were about a quarter too high, and absorption near the edge was often only half the measured."}, "notes": ["The onsets share the error of HSE06's gap. In our tests on 150 semiconductors to which it gave 1 to 4 eV, HSE06 missed the measured gap by 0.3 eV on average, and was up to about 1 eV too narrow in ionic ones."], "caution": "Some of these results are doubtful; see the notes after them.", "structure": {"cell": {"a": 7.07, "c": 7.798}, "sites": [["Ba", "4a", 0, 0, 0], ["Si", "4b", 0, 0, 0.5], ["P", "8d", 0.355, 0.25, 0.125]], "relaxed_in": "r²SCAN+rVV10", "starting_structure": "a calculated one from the Alexandria database"}, "values": {"refractive_index_at_long_wavelengths": 2.99, "electronic_permittivity": 8.96, "refractive_index_at_589_nm": 3.4, "refractive_index_at_589_nm_by_polarisation": {"across c": 3.53, "along c": 3.11}, "birefringence_at_long_wavelengths": 0.318, "birefringence_at_589_nm": 0.414, "abbe_number": null, "onset_of_direct_absorption_at_1_per_μm_eV": 2.36, "onset_above_band_gap_eV": 0.95, "onset_of_direct_absorption_at_10_per_μm_eV": 2.98, "direct_absorption_at_589_nm_per_μm": 0.39, "efficiency_of_an_ideal_solar_cell_0.5_μm_thick_by_direct_absorption_percent": 11.4}, "ground_state": {"method": "r²SCAN+rVV10", "program": "dft", "energy_above_hull_meV_per_atom": 38, "magnetic_order": "none"}, "notes_on_the_results": {"notes": ["Every transition is moved up by 0.42 eV, which makes the least direct gap 1.41 eV, as in HSE06. That is also its band gap.", "The transition across r²SCAN+rVV10's least direct gap, at Γ, is forbidden or nearly so: its Kane energy 2|p|²/m is under 0.01 eV. The first transition at that point whose mean Kane energy is 1 eV or more lies 1.48 eV higher.", "Direct absorption that is under 1 per μm, but can still matter in a thick piece, begins at the least direct gap of 1.41 eV.", "The polarisations' onsets lie close together: their spread, from where one reaches 1 per μm to where all do, is 0.02 eV.", "Up to 8 eV, the mean ε₂, smoothed by 0.1 eV, has peaks of 14 at 3.8 eV and 15 at 4.5 eV.", "Light of 589 nm lies above the direct gap, so the index there is the real part of a complex one, which we haven't tested and which can change fast with the wavelength. The mean index rises by 0.4277 from 656 to 486 nm, for an Abbe number of 5.6, which doesn't count, since the crystal absorbs at or near those wavelengths.", "Sunlight (AM1.5G) offers 32.3 mA/cm² above the band gap of 1.41 eV, of which a film 500 nm thick on a mirror, with no reflection at its front, absorbs 11.4. With only the radiative loss of a perfect absorber with that gap, a film's efficiency would be 11.4%.", "The remaining notes are on the crystal's structure and ground state.", "The crystal lies 38 meV per atom above another structure of this formula, one from Alexandria in space group C2/c.", "At its size, the gap in r²SCAN+rVV10 is typically 20 to 40% too narrow, by our tests, and can be under half the real one."]}, "run_times": {"this_property": ["HSE06 single point with band energies (8 atoms, 5×5×5 k-mesh, bands at 2 k-points): 17 s on 16 vCPUs (AMD EPYC).", "r²SCAN+rVV10 single point with independent-particle optics (8 atoms, 192 k-points, 48-point k-mesh for the optics, 71 bands, k·p interpolation between the k-points): 25 s on 4 vCPUs (AMD EPYC).", "r²SCAN+rVV10 single point with independent-particle optics (8 atoms, 192 k-points, 1 k-point for the optics, 23 empty bands): 15 s on 4 vCPUs (AMD EPYC).", "Together these used 7.2 vCPU-minutes."]}}